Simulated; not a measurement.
{"formula": "BaAg2SnSeS3", "space_group": "P1", "property": "point defect", "of": {"defect": "Sb on Sn's site"}, "method": {"name": "HSE06 supercell at one k-point, with the atoms held where r²SCAN+rVV10 left them after a search in PBEsol, and corrected for its size", "program": "VASP 6.6.1, with our DFT code for the band gap and the permittivities, and pydefect 0.10.1 for the correction"}, "notes": ["Charges from +1 to −1 were calculated, in a supercell of 48 atoms whose images lie 10.9 Å apart. There, at one mean-value k-point, away from Γ, VASP relaxed eleven defect structures with PBEsol, and then, with r²SCAN+rVV10, the best at each charge that the defect held. A relaxation stops, often at its first step in the second functional, once it is predicted to gain under 4 meV more in the first or 8 meV in the second, and that gain is counted. One that runs out of steps may have up to 50 meV left. The size correction (after Kumagai and Oba) uses a static permittivity of 10.1 to 14.6 by axis.", "Only the nearest neighbours are listed, so longer bonds may be left out.", "The remaining notes are on the crystal's structure and ground state.", "r²SCAN+rVV10 puts Cu's and Ag's filled d levels too high, so such a compound's gap is typically 0.6 to 1.1 eV too narrow, and can close."], "caution": "Some of these results are doubtful; see the notes after them.", "values": {"host_band_gap_eV": 1.21}, "structure": {"cell": {"a": 6.4, "b": 6.44, "c": 6.487, "alpha": 115.2, "beta": 111.86, "gamma": 101.19}, "sites": [["Ag", "1a", 0, 0, 0], ["Ag", "1a", 0.3861, 0.356, 1.0005], ["Ba", "1a", 0.7019, 0.1931, 0.512], ["Sn", "1a", 0.1956, 0.6853, 0.4907], ["Se", "1a", 0.2312, 0.7214, 0.9069], ["S", "1a", 0.1741, 0.0612, 0.5101], ["S", "1a", 0.5612, 0.6531, 0.4849], ["S", "1a", 0.8306, 0.3162, 0.105]], "relaxed_in": "r²SCAN+rVV10", "starting_structure": "a calculated one from the Open Quantum Materials Database"}, "ground_state": {"method": "r²SCAN+rVV10", "program": "our DFT code", "energy_above_hull_meV_per_atom": 4, "magnetic_order": "none"}, "notes_on_the_results": {"notes": ["VASP then ran HSE06 on two of the defect's structures and on the perfect cell, with the atoms held. Those are the states that were stable in r²SCAN or might become so, and the hybrid hasn't tested any other charge. The valence-band top is the perfect cell's highest level, moved by r²SCAN's step from its k-point to the true top, and the gap of 1.2 eV is HSE06's by our DFT code. These values leave out spin–orbit coupling, which hardly changes the ground state's gap.", "As the Fermi level rises through the gap, the defect's charge seems to go from +1 to −1. (+1/−1) isn't settled: at a charge of 0, the search for a trapped hole found only one that has at most a quarter of its orbital on any one atom, and whose depth this method can't give. Whatever that state's energy, the charges +1 and −1 cross 0.46 eV above the valence-band top and 0.75 eV below the conduction-band bottom, so the acceptor level is at least that deep. The charge of +1 may not be stable at all, since the state at a charge of 0 may lie lower.", "Counting from the valence-band top, the study from r²SCAN+rVV10's energies, in the same gap, has (+1/−1) unsettled at 0.29 eV.", "At a charge of +1, it has 3 S at 2.37 Å and 1 Se at 2.51 Å, where Sn had 3 S at 2.40 Å and 1 Se at 2.53 Å. At a charge of −1, it has 3 S at 2.48 Å and 1 Se at 3.09 Å, where Sn had 3 S at 2.40 Å and 1 Se at 2.53 Å, and lies 0.3 Å off the site, and one Se atom has moved 0.9 Å away from the defect's site."], "on_the_method": {"known_error": "Twenty donors' levels were 0.13 eV from measured ones on average, but the eight deeper than 0.1 eV were 0.3 off and the worst 1.2."}}, "run_times": {"this_property": ["Our DFT code, r²SCAN single point (8 atoms, 4×4×4 k-mesh): 13 s on 4 vCPUs (AMD EPYC).", "Our DFT code, r²SCAN single point (8 atoms, 6×6×6 k-mesh): 13 s on 16 vCPUs (AMD EPYC).", "Our DFT code, r²SCAN single point with band energies (8 atoms, 5×5×5 k-mesh, bands at 373 k-points): 24 s on 16 vCPUs (AMD EPYC).", "Our DFT code, r²SCAN single point with band energies, 2 runs (8 atoms, 5×5×5 k-mesh): 21 s (bands at 15 k-points) and 25 s (bands at 30 k-points) on 4 vCPUs (AMD EPYC).", "Our DFT code, HSE06 single point with band energies (8 atoms, 100 k-points, bands at 2 k-points): 5.1 min on 16 vCPUs (AMD EPYC).", "Our DFT code, r²SCAN single point with band energies (8 atoms, 5×5×5 k-mesh, bands at 4 k-points): 26 s on 4 vCPUs (AMD EPYC).", "Our DFT code, r²SCAN DFPT Γ-point phonons, permittivity and Born charges with their ground state (8 atoms, 5×5×5 k-mesh, further k-points of its own for the field's response): 73 s on 16 vCPUs (AMD EPYC).", "pydefect, finite-size charge corrections, 18 runs: 2 to 4 s each on 4 vCPUs (AMD EPYC), summing to 43 s.", "Its runs, timed or not, include those on the perfect crystal, and the semilocal search for the defect's structures."]}}